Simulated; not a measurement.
{"formula": "Sc6SiBi2", "space_group": "P-62m", "property": "relaxed structure and formation energy", "method": {"name": "r²SCAN", "program": "our DFT code", "known_error": "On compounds other than oxides and halides in our tests, it missed measured formation enthalpies by 0.06 eV per atom and volumes by 1.6% on average. Its competing phases and elements may have used any of our builds. Put on one zero, their energies agreed within 0.13 meV per atom in nine of ten, but about one magnetic run in fifty ended in another state."}, "notes": ["A learned potential took the relaxation's first steps, and DFT finished it. No distortion of lower symmetry was looked for, except any that an order of spins or orbitals brings, so the crystal may be unstable against one.", "The values with spin–orbit coupling rest on a further run, with no atom moved and the spins started along c. All the others leave it out. In our tests on six compounds, our DFT code and VASP differed by 0.01 eV per atom on average in the coupling's effect on the formation energy.", "The hull is built from a list of measured and predicted phases of these elements, in the same method. Most of those were relaxed by a learned potential and then loosely by DFT, which in a few left the potential's cell as it was.", "In our tests the cohesive energies of 22 transition metals missed by 0.4 eV per atom on average, and a compound carries its elements' errors in proportion.", "Without spin–orbit coupling, which lowers free atoms of Tl, Pb, Bi and Po, the cohesive energy is too high.", "The states at the Fermi level are averaged over about 0.1 eV.", "A label such as Sc1 counts that element's sites, in the structure's order.", "The formation energy is relative to hcp Sc (ferromagnetic in r²SCAN, unlike the real metal; the moments lower that metal by about 40 meV per Sc atom), diamond Si and rhombohedral Bi.", "Our list of phases has no other structure of this formula, so none was compared.", "r²SCAN can give a metal moments that are too large, or that the real one lacks, and can choose the wrong order."], "caution": "Some of these results are doubtful; see the notes after them.", "values": {"formation_energy_eV_per_atom": -0.679, "energy_above_hull_meV_per_atom": 1, "cohesive_energy_eV_per_atom": 4.39, "band_gap_eV": 0.0, "states_at_fermi_level_per_eV_per_atom": 0.77, "unenhanced_sommerfeld_coefficient_mJ_per_K2_per_mol_of_atoms": 1.82, "density_g_per_cm3": 5.71, "volume_Å3_per_atom": 23.11, "magnetic_order": "ferromagnetic", "kind_of_order_is_decided_in_this_method": false, "net_moment_μB_per_formula_unit": 3.86, "formation_energy_with_spin_orbit_eV_per_atom": -0.659, "band_gap_with_spin_orbit_eV": 0.0, "states_at_fermi_level_with_spin_orbit_per_eV_per_atom": 0.77, "dimensions_of_bonding": 3, "is_polar": false, "nearest_neighbours_Å": {"Sc–Si": 2.74, "Sc–Bi": 2.99}, "neighbours": {"Sc1": "1 Si at 2.97 Å, 4 Bi at 3.13 Å and 6 Sc (4 at 3.31 and 2 at 3.53 Å)", "Sc2": "2 Si at 2.74 Å, 2 Bi at 2.99 Å and 8 Sc (2 at 3.13, 4 at 3.31 and 2 at 3.53 Å)", "Si": "9 Sc (6 at 2.74 and 3 at 2.97 Å) [tricapped trigonal prism]", "Bi": "9 Sc (3 at 2.99 and 6 at 3.13 Å)"}, "lowest_mixture_of_other_formulas": [{"formula": "Sc2Bi", "space_group": "P4/nmm", "share_of_atoms": 0.667, "formation_energy_eV_per_atom": -0.66, "structure_is_by_analogy": true}, {"formula": "Sc5Si3", "space_group": "P6_3/mcm", "share_of_atoms": 0.296, "formation_energy_eV_per_atom": -0.81, "structure_is_from": "the Materials Project"}, {"formula": "Sc", "share_of_atoms": 0.037}], "energy_above_that_mixture_meV_per_atom": 1}, "structure": {"cell": {"a": 7.647, "c": 4.107}, "sites": [["Sc", "3f", 0.3886, 0, 0], ["Sc", "3g", 0.7637, 0, 0.5], ["Si", "1a", 0, 0, 0], ["Bi", "2d", "1/3", "2/3", 0.5]], "relaxed_in": "r²SCAN", "before_relaxation": {"source": "a calculated one from the Alexandria database", "space_group": "P-62m", "cell": {"a": 7.745, "c": 4.018}, "sites": [["Sc", "3f", 0.3863, 0, 0], ["Sc", "3g", 0.7607, 0, 0.5], ["Si", "1a", 0, 0, 0], ["Bi", "2d", "1/3", "2/3", 0.5]]}}, "notes_on_the_results": {"notes": ["The magnetic order is undecided, since the lowest states are too close to rank with confidence."]}, "run_times": {"relaxation_and_ground_state": ["The learned potential PET-MAD, first guess at the structure, which DFT may not use (9 atoms): 12 s on 4 vCPUs (Intel Xeon).", "Our DFT code, r²SCAN single point, 11 runs (9 atoms): from 9 s (250 k-points, light settings) to 51 s (576 k-points, spin-polarised) on 4 vCPUs (AMD EPYC), summing to 6.2 min.", "Our DFT code, r²SCAN single point, 4 runs (spin-polarised): from 16 s (18 atoms, 5×5×5 k-mesh, light settings) to 83 s (18 atoms, 288 k-points) on 16 vCPUs (AMD EPYC), summing to 2.6 min.", "Our DFT code, r²SCAN relaxation, 2 runs (spin-polarised): 30 s (9 atoms, 225 k-points, 8 steps) and 2.2 min (18 atoms, 288 k-points, 6 steps) on 16 vCPUs (AMD EPYC).", "Our DFT code, r²SCAN single point, 2 runs (9 atoms, 250 k-points, spin-polarised, light settings): 88 s to 4.4 min each on 4 vCPUs (AMD EPYC).", "Our DFT code, r²SCAN single point (9 atoms, 250 k-points, spin-polarised, light settings): 2.8 min on 16 vCPUs (AMD EPYC).", "Our DFT code, r²SCAN single point with band energies (9 atoms, 576 k-points, bands at 120 k-points, spin-polarised): 31 s on 16 vCPUs (AMD EPYC).", "Our DFT code, r²SCAN single point with density of states (9 atoms, 112 k-points, 896-point k-mesh for the density of states, spin-polarised): 16 s on 16 vCPUs (AMD EPYC).", "Our DFT code, r²SCAN+SOC single point with density of states (9 atoms, 112 k-points, 896-point k-mesh for the density of states): 40 s on 16 vCPUs (AMD EPYC).", "Together these used 3.4 vCPU-hours."]}}